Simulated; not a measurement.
{"formula": "RbSmMo2O8", "space_group": "Pbcn", "property": "point defect", "of": {"defect": "Zr on Sm's site"}, "method": {"name": "r²SCAN supercell at one k-point, searched from several starting structures in PBEsol, corrected for its size, and set against HSE06's band edges", "program": "VASP 6.6.1, with our DFT code for the band edges and the permittivity, and pydefect 0.10.1 for the correction"}, "notes": ["Charges from +1 to −1 were calculated, in a supercell of 96 atoms whose images lie 9.6 Å apart. There, at one mean-value k-point, away from Γ, VASP relaxed eleven defect structures with PBEsol, and then, with r²SCAN, the best at each charge that the defect held. A relaxation stops, often at its first step in the second functional, once it is predicted to gain under 4 meV more in the first or 8 meV in the second, and that gain is counted. One that runs out of steps may have up to 50 meV left. The size correction (after Kumagai and Oba) uses a static permittivity taken as 6.3 to 10.8 by axis. In our DFT code's perturbation theory with r²SCAN a polar vibration is too near zero in frequency to fix the permittivity, and that vibration is taken as real and very soft.", "Aligned by the mean electrostatic potential, HSE06's valence-band top lies 0.71 eV below r²SCAN's, and its conduction-band bottom 0.36 eV above r²SCAN's, whose gap is 4.03 eV with the supercell's settings. The 4f electrons of Sm are held in the core, so any band edge, level or trapping that they would bring is left out. Unless it is said below, a deep level stays put while those edges move, so its depth changes by that edge's shift.", "Where Zr has a partly filled d or f shell, its levels are less sure, since r²SCAN misplaces such a shell.", "Each charge's spin was chosen at a k-point that splits degenerate levels, and in PBEsol unless another came close there, so a higher one may be the true one. Only the nearest neighbours are listed, so longer bonds may be left out. In such a compound of Mo, HSE06's gap may be too wide as well as too narrow, and the levels' depths err with it. The edges' error also passes into the formation energies of charged states, and of those with a shallow or localised carrier.", "The remaining notes are on the crystal's structure and ground state.", "Sm is calculated as trivalent, with its 4f electrons held in the core, so their moment and levels are left out. Its PAW file is pslibrary's, regenerated with an added f projector that was set by agreement with VASP.", "Sm's empty 4f level may really lie below the conduction band, and narrow the gap.", "The gap in r²SCAN is usually too narrow, unless a real 4f level lies inside it."], "caution": "Some of these results are doubtful; see the notes after them.", "values": {"host_band_gap_eV": 5.11, "stable_charges": [1, 0], "further_charges_may_be_stable": true, "transition_levels": [{"charges": "+1/0", "above_valence_band_eV": 4.27, "below_conduction_band_eV": 0.84}], "formation_energy_with_fermi_level_at_valence_band_top_eV": {"+1": -2.94, "0": 1.33}, "formation_energy_with_fermi_level_in_mid_gap_eV": -0.38, "growth_for_these_energies": {"favours_the_defect": "most", "chemical_potentials_from_elements_at_0_K_eV": {"Zr": -6.78, "Sm": -7.36}, "in_equilibrium_with": ["solid MoO₂ from the Materials Project", "solid ZrO₂ from the Materials Project", "solid RbMo₆O₁₇ from our own calculations", "solid Rb₈ZrMo₆O₂₄ from the Materials Project"]}, "unpaired_electrons_outside_4f_shells": {"+1": 0, "0": 1}, "capture_of_a_carrier": {"charge_before": 0, "captures": "hole", "zero_phonon_line_eV": 4.27, "relaxation_energy_eV": 0.54, "mean_phonon_energy_meV": 67, "huang_rhys_factor": null, "classical_barrier_to_nonradiative_capture_eV": 6.4, "emission_peak_if_radiative_eV": 3.73, "emission_width_at_300_K_eV": 0.48}}, "structure": {"cell": {"a": 5.142, "b": 19.161, "c": 8.147}, "sites": [["Rb", "4c", 0, 0.2282, 0.25], ["Sm", "4c", 0, 0.9945, 0.25], ["Mo", "8d", 0.0208, 0.4011, 0.5134], ["O", "8d", 0.1017, 0.3174, 0.9783], ["O", "8d", 0.2253, 0.4037, 0.3393], ["O", "8d", 0.2473, 0.4641, 0.0019], ["O", "8d", 0.2369, 0.41, 0.6834]], "relaxed_in": "r²SCAN", "starting_structure": "a measured one from the Crystallography Open Database"}, "ground_state": {"method": "r²SCAN", "program": "our DFT code", "energy_above_hull_meV_per_atom": 0, "magnetic_order_without_4f_moments": "none"}, "notes_on_the_results": {"notes": ["At a charge of +1, it has 8 O at 2.09 to 2.47 Å, where Sm had 8 O at 2.34 to 2.55 Å. At a charge of 0, with one unpaired electron and 61% of the atoms' spin on three Mo, it has 7 O at 2.07 to 2.41 Å, where Sm had 8 O at 2.34 to 2.55 Å (of which 1 O is now 2.83 Å away). At a charge of −1, it has 7 O at 2.08 to 2.41 Å, where Sm had 8 O at 2.34 to 2.55 Å (of which 1 O is now 2.84 Å away).", "At a charge of 0 the defect can capture a hole from the valence-band top, which frees 4.27 eV. The atoms then move, by 4.4 amu^½ Å in mass-weighted distance, and give 0.54 eV to phonons, so the emission peaks at 3.73 eV. Of that relaxation, 0.25 eV is the correction for the cell's size, mostly for the ions' polarisation beyond it. The motion and its forces are only those within the cell. By the forces that set off that motion, the phonons' mean energy is 67 meV, and so the Huang–Rhys factor is 8.2. That makes the band 0.45 eV wide at half its height in the cold, and 0.48 eV at 300 K. The two states' parabolas cross 6.4 eV up, which is the classical barrier to capture without light. Any error in HSE06's gap passes into these energies. Stiff modes rule the phonons' mean energy, and far softer ones the atoms' motion, so that Huang–Rhys factor can't be trusted. This isn't the light of a transition within Zr's own d or f shells, which wasn't calculated. The hole is taken from its band's edge, though by this method it first traps itself in this crystal, by 0.86 eV, which would lower the zero-phonon line by as much. In our tests in GaN, this method's emission peaks were 0.15 to 0.9 eV too low.", "At a charge of −1, but for the move of the conduction-band bottom to HSE06's, electrons are bound hardly more deeply than in the perfect crystal, if at all, and may lie on the host. So that charge isn't counted. Whether a charge more negative than 0 is stable isn't known, since that turns on an energy that this method can't give.", "These numbers aren't settled, and are only for information. With the Fermi level at the valence-band top, the formation energy came out at 6.13 eV at a charge of −1. Counted from the valence-band top, the runs put the level (0/−1) at 4.79 eV.", "O₂ is taken as no richer than at 1000 K and 1 bar, and all else is at 0 K. With the Fermi level less than 2.94 eV above the valence-band top its energy is below zero, so it would form until it had pushed the Fermi level back.", "The remaining notes are on the crystal's structure and ground state.", "Learned potentials relaxed some other structures of this formula and put them higher, and DFT didn't calculate them, so one may still be lower."], "on_the_method": {"known_error": "Twenty donors' levels were 0.15 eV from measured ones on average, but the seven deeper than 0.1 eV were 0.4 off and the worst 1.4; formation energies were 0.5 eV off for Schottky and Frenkel pairs, nearly all in halides, and a like calculation of neutral oxygen vacancies was 0.8 eV off."}}, "run_times": {"this_property": ["Our DFT code, r²SCAN single point (48 atoms, 12 k-points): 25 s on 4 vCPUs (Intel Xeon).", "Our DFT code, HSE06 single point with band energies (48 atoms, 8 k-points, bands at 1 k-point): 2.6 min on 32 vCPUs (Intel Xeon).", "Our DFT code, r²SCAN single point with band energies (48 atoms, 24 k-points, bands at 4 k-points): 14 s on 16 vCPUs (AMD EPYC).", "Our DFT code, r²SCAN DFPT Γ-point phonons, permittivity and Born charges with their ground state (48 atoms, 12 k-points): 37 min on 16 vCPUs (Intel Xeon).", "pydefect, finite-size charge corrections, 12 runs: 2 to 4 s each on 4 vCPUs, summing to 31 s.", "Its runs, timed or not, include those on the perfect crystal, and any on an element, but not those behind its hull of competing phases."]}}